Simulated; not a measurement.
{"formula": "NaAuSiH6", "space_group": "P1", "property": "refractive index and optical absorption", "method": {"name": "r²SCAN+rVV10 by independent particles, moved to HSE06's gap, without excitons, local fields, phonons or spin–orbit coupling", "program": "dft", "known_error": "In our tests on 54 crystals with direct gaps over 1.2 eV, it missed the refractive index measured below the gap by 3% on average, while Abbe numbers were about a quarter too high, and absorption near the edge was often only half the measured."}, "notes": ["Local fields would lower the index and the absorption most for light polarised perpendicular to its layers. In our tests on four layered semiconductors, that index less the one within the layers was 0.2 to 0.6 too high, so a large birefringence may be half the real one, and a small one many times too small or of the wrong sign. If p, d or f levels of Au form a band edge, spin–orbit coupling mixes them, which can shrink the spread between polarisations.", "Coordinates of k are in the reciprocal axes of the conventional cell.", "The remaining notes are on the crystal's structure and ground state.", "The gap in r²SCAN+rVV10 is typically 20 to 30% too narrow, by our tests.", "With spin–orbit coupling a gap in r²SCAN+rVV10 is usually too narrow, so it needn't be nearer the real one than the gap without."], "caution": "Some of these results are doubtful; see the notes after them.", "structure": {"cell": {"a": 4.142, "b": 5.23, "c": 6.677, "alpha": 111.11, "beta": 91.66, "gamma": 107.17}, "sites": [["Na", "1a", 0, 0, 0], ["Au", "1a", 0.3219, 0.5315, 0.911], ["Si", "1a", 0.6426, 0.5913, 0.4423], ["H", "1a", 0.1861, 0.1871, 0.7565], ["H", "1a", 0.3303, 0.3308, 0.3591], ["H", "1a", 0.4622, 0.8811, 0.066], ["H", "1a", 0.544, 0.8567, 0.5211], ["H", "1a", 0.8547, 0.5889, 0.2655], ["H", "1a", 0.845, 0.5703, 0.621]], "relaxed_in": "r²SCAN+rVV10", "starting_structure": "a calculated one from the Alexandria database"}, "values": {"refractive_index_at_long_wavelengths": 1.81, "electronic_permittivity": 3.28, "refractive_index_at_589_nm": 1.87, "refractive_index_at_589_nm_by_polarisation": {"nearly perpendicular to the ac plane": 1.82, "at 5° from a": 1.87, "at 7° from c": 1.91}, "birefringence_at_long_wavelengths": 0.065, "birefringence_at_589_nm": 0.089, "abbe_number": 19, "onset_of_direct_absorption_at_1_per_μm_eV": 4.18, "onset_above_band_gap_eV": 0.1, "onset_of_direct_absorption_at_10_per_μm_eV": 4.38, "direct_absorption_at_589_nm_per_μm": 0, "efficiency_of_an_ideal_solar_cell_0.5_μm_thick_by_direct_absorption_percent": 0.0}, "ground_state": {"method": "r²SCAN+rVV10", "program": "dft", "energy_above_hull_meV_per_atom": 72, "magnetic_order": "none"}, "notes_on_the_results": {"notes": ["Every transition is moved up by 0.60 eV, which makes the least direct gap 4.18 eV, as in HSE06. The band gap in HSE06 is 4.08 eV, and without phonons nothing is absorbed between the two.", "The transition across r²SCAN+rVV10's least direct gap, at the zone-boundary point k = (0.5, 0, 0), is allowed: its Kane energy 2|p|²/m is 2.58 eV, as a mean over polarisations.", "Some polarisation reaches 1 per μm at 4.18 eV, and at 4.98 eV all of them do, a spread of 0.80 eV. The first polarisation lies at 22° from a and the last nearly perpendicular to the ac plane, 88° apart.", "Up to 11 eV, the mean ε₂, smoothed by 0.1 eV, has peaks of 4.3 at 5.4 eV, 4.2 at 6.3 eV, 3.5 at 8.6 eV and 2.8 at 9.8 eV.", "Spin–orbit coupling, which is left out, narrows the least direct gap by 0.17 eV, and may move the onsets by as much.", "The onsets share the error of HSE06's gap. In our tests on crystals other than halides to which it gave 4 to 6 eV, HSE06 missed 14 measured band gaps by 0.4 eV on average, nearly always too narrow, and 28 edges of absorption by as much, either way."]}, "run_times": {"this_property": ["HSE06 single point with band energies (9 atoms, 60 k-points, bands at 8 k-points): 9 s on 16 vCPUs (AMD EPYC).", "r²SCAN+rVV10 single point with independent-particle optics (9 atoms, 140 k-points, 47 bands, k·p interpolation between the k-points): 41 s on 4 vCPUs (Intel Xeon).", "r²SCAN+rVV10 single point with independent-particle optics (9 atoms, 140 k-points, 1 k-point for the optics, 17 empty bands): 29 s on 4 vCPUs (Intel Xeon).", "Together these used 7.1 vCPU-minutes."]}}